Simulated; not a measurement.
{"formula": "LiSr2IO6", "space_group": "C2/m", "property": "band gap", "method": {"name": "HSE06, without phonons or spin–orbit coupling, but for the values that name the coupling", "program": "dft", "known_error": "In our tests on crystals other than halides to which it gave 4 to 6 eV, HSE06 missed 14 measured band gaps by 0.4 eV on average, nearly always too narrow, and 28 edges of absorption by as much, either way."}, "notes": ["The change that spin–orbit coupling makes to the gap is from HSE06 made self-consistent with it."], "structure": {"cell": {"a": 9.686, "b": 5.587, "c": 5.635, "beta": 125.46}, "sites": [["Li", "2a", 0, 0, 0], ["Sr", "4i", 0.2503, 0, 0.7492], ["I", "2d", 0, 0.5, 0.5], ["O", "4i", 0.2644, 0, 0.2213], ["O", "8j", 0.0224, 0.2632, 0.2884]], "relaxed_in": "r²SCAN", "starting_structure": "a calculated one from the Open Quantum Materials Database"}, "values": {"band_gap_eV": 4.59, "gap_type": "direct", "valence_top_at": "Γ", "conduction_bottom_at": "Γ", "least_direct_gap_eV": 4.59, "band_gap_with_spin_orbit_eV": 4.6, "least_direct_gap_with_spin_orbit_eV": 4.6}, "ground_state": {"method": "r²SCAN", "program": "dft", "energy_above_hull_meV_per_atom": 0, "band_gap_eV": 3.44, "band_gap_with_spin_orbit_eV": 3.45, "magnetic_order": "none"}, "run_times": {"this_property": ["HSE06 single point with band energies (10 atoms, 48 k-points, bands at 5 k-points): 12 s on 16 vCPUs (AMD EPYC).", "HSE06 single point (10 atoms, 3×3×3 k-mesh): 5 s on 16 vCPUs (AMD EPYC).", "HSE06+SOC single point (10 atoms, 3×3×3 k-mesh): 24 s on 16 vCPUs (AMD EPYC).", "Together these used 11 vCPU-minutes."]}}